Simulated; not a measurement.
{"formula": "NbFe3Al2", "space_group": "C2/m", "property": "altermagnetism and spin splitting", "method": {"name": "r²SCAN", "program": "dft", "known_error": "Its classing of a given order agreed with a second analysis for all 137 antiferromagnets in our tests, so it is as sure as the calculated order and structure."}, "notes": ["These values belong to the calculated collinear order, which may well not be the real one, and another order would have others.", "The remaining notes are on the crystal's structure and ground state.", "r²SCAN puts the magnetic metals Cr, Fe and Co too low in energy beside many of their compounds, so one that has been made can seem unstable, most of all where that element is among its competing phases.", "r²SCAN can give a metal moments that are too large, or that the real one lacks, and can choose the wrong order."], "values": {"is_altermagnet": false, "largest_spin_moment_within_a_sphere_μB": 2.29}, "structure": {"cell": {"a": 7.191, "b": 4.266, "c": 10.342, "beta": 92.45}, "sites": [["Nb", "4i", 0.3398, 0, 0.1673], ["Fe", "4i", 0.0087, 0, 0.2549], ["Fe", "4i", 0.3299, 0, 0.9164], ["Fe", "4i", 0.3524, 0, 0.4264], ["Al", "2a", 0, 0, 0], ["Al", "2c", 0, 0, 0.5], ["Al", "4i", 0.3201, 0, 0.67]], "relaxed_in": "r²SCAN", "starting_structure": "a calculated one from the Alexandria database"}, "ground_state": {"method": "r²SCAN", "program": "dft", "energy_above_hull_meV_per_atom": 81, "magnetic_order": "antiferromagnetic"}, "notes_on_the_results": {"notes": ["In the calculated order, spins are parallel out to 2.56 Å, and opposed in all of the Fe2–Fe2 pairs at 2.93 Å and in all of the Fe1–Fe2 pairs at 2.95 Å. An element's sites are numbered as they come in the structure. The real crystal's pattern can be another.", "It isn't an altermagnet, since a translation takes one spin's atoms to the other's, which makes the two spins' bands the same at every k-point. None of the orders that were searched is one.", "The remaining notes are on the crystal's structure and ground state.", "The crystal's relaxation began in space group P-3m1 with 12 atoms in the primitive cell, and didn't keep that symmetry."]}}